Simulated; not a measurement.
{"formula": "Ba2Zn2Sb2O", "space_group": "P6_3/mmc", "property": "large polarons", "method": {"name": "r²SCAN+rVV10, by Fröhlich's model and Feynman's solution of it, from the band masses, the Born charges and the vibrations at Γ, with the response to a field in r²SCAN", "program": "dft", "known_error": "In our tests on six simple semiconductors and halides, the electrons' coupling lay within 20% of the value that follows from measurements in five (listed by Devreese, arXiv:cond-mat/0004497) and was half of it in CuCl (whose measured phonon we took from memory), and holes, edges of d or f bands and compounds of Pb, Bi or Po weren't tested."}, "notes": ["Spin–orbit coupling is left out. Where an edge is made of the levels of Sb, other than s levels, it can change that carrier's mass severalfold, and the other values change with the mass.", "Masses are in electron masses, at the polar phonons' energy from each band edge, and α is the Fröhlich coupling. The model leaves out short-range forces, which can trap a carrier whatever its α.", "The remaining notes are on the crystal's structure and ground state.", "The gap of an oxide of Zn, Cd, In or tetravalent Sn in r²SCAN+rVV10 is often half the real one.", "With spin–orbit coupling a gap in r²SCAN+rVV10 is usually too narrow, so it needn't be nearer the real one than the gap without."], "caution": "Some of these results are doubtful; see the notes after them.", "values": {"electron_frohlich_coupling": 0.578, "electron_polaron_binding_meV": 16, "electron_polaron_mass_m_e": 0.31, "hole_frohlich_coupling": 0.512, "hole_polaron_binding_meV": 14, "hole_polaron_mass_m_e": 0.35, "mean_longitudinal_polar_phonon_meV": 27}, "structure": {"cell": {"a": 4.578, "c": 20.086}, "sites": [["Ba", "2a", 0, 0, 0], ["Ba", "2b", 0, 0, 0.25], ["Zn", "4f", "1/3", "2/3", 0.1493], ["Sb", "4f", "1/3", "2/3", 0.6134], ["O", "2c", "1/3", "2/3", 0.25]], "relaxed_in": "r²SCAN+rVV10", "starting_structure": "a calculated one from the Open Quantum Materials Database"}, "ground_state": {"method": "r²SCAN+rVV10", "program": "dft", "energy_above_hull_meV_per_atom": 0, "magnetic_order": "none"}, "notes_on_the_results": {"notes": ["ε∞ is 10.56 and ε₀ is 18.0, and 1/ε∞ − 1/ε₀, as a mean over directions, is 0.0406. The longitudinal polar modes that screen most lie between 14 and 61 meV. One mean stands for them only roughly.", "Electrons, at M: the conductivity mass is 0.27, and α uses ⟨√m⟩² = 0.35. Summed over the polar modes, α is 0.58, and with a mean phonon of 27 meV the length √(ħ/2mω) is 19.9 Å. The polaron is bound by 15.8 meV, and its mass is 0.31. With the band's anisotropy, the coupling is taken to add to the polaron's mass as α = 0.74 would in a round band. By direction and band, the masses run from about 0.11 to 0.82 or more, so one mass stands for them only roughly.", "Holes, at Γ: the conductivity mass is 0.32, and α uses ⟨√m⟩² = 0.27, over 2 bands. Summed over the polar modes, α is 0.51, and with a mean phonon of 27 meV the length √(ħ/2mω) is 22.6 Å. The polaron is bound by 14.1 meV, and its mass is 0.35. With the band's anisotropy, the coupling is taken to add to the polaron's mass as α = 0.56 would in a round band. By direction and band, the masses run from about 0.059 to 0.81 or more, so one mass stands for them only roughly.", "With so narrow a calculated gap, ε∞ and a light band's mass can be far off, and the polarons' values with them."]}, "run_times": {"this_property": ["r²SCAN+rVV10 finite-difference Γ-point phonons with their ground state (14 atoms, 98 k-points): 64 s on 16 vCPUs (AMD EPYC).", "r²SCAN DFPT permittivity and Born charges with their ground state (14 atoms, 98 k-points, 242-point k-mesh for the density and further k-points of its own for the field's response): 2.2 min on 16 vCPUs (AMD EPYC).", "r²SCAN+rVV10 single point with band energies, 2 runs (14 atoms, 98 k-points): 12 s (bands at 49 k-points) and 12 s (bands at 42 k-points) on 16 vCPUs (AMD EPYC).", "Together these used 59 vCPU-minutes."]}}